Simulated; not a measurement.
{"formula": "Ge3(BF4)F5", "space_group": "P2_1/c", "property": "band gap", "method": {"name": "HSE06, without phonons or spin–orbit coupling, but for the values that name the coupling", "program": "dft"}, "notes": ["Coordinates of k are in the reciprocal axes of the conventional cell."], "structure": {"cell": {"a": 9.659, "b": 7.467, "c": 10.111, "beta": 97.38}, "sites": [["Ge", "4e", 0.0756, 0.181, 0.1951], ["Ge", "4e", 0.1932, 0.6627, 0.0518], ["Ge", "4e", 0.3224, 0.0915, 0.9437], ["B", "4e", 0.4195, 0.5657, 0.8079], ["F", "4e", 0.0239, 0.6297, 0.9041], ["F", "4e", 0.0666, 0.753, 0.1611], ["F", "4e", 0.1836, 0.1265, 0.7824], ["F", "4e", 0.1815, 0.6029, 0.4644], ["F", "4e", 0.2119, 0.2689, 0.5396], ["F", "4e", 0.3427, 0.0794, 0.3509], ["F", "4e", 0.3568, 0.6113, 0.6767], ["F", "4e", 0.4092, 0.7118, 0.892], ["F", "4e", 0.4433, 0.0183, 0.6962]], "relaxed_in": "r²SCAN+rVV10", "starting_structure": "a guess, made by putting other elements into another crystal's structure, and relaxing or resizing it with learned potentials"}, "values": {"band_gap_eV": 6.35, "gap_type": "indirect", "valence_top_at": "zone-boundary point k = (0.5, 0, 0)", "conduction_bottom_at": "zone-boundary point k = (0.5, 0.5, 0)", "least_direct_gap_eV": 6.39, "least_direct_gap_at": "zone-boundary point k = (0.5, 0, 0)", "band_gap_with_spin_orbit_eV": 6.34}, "ground_state": {"method": "r²SCAN+rVV10", "program": "dft", "energy_above_hull_meV_per_atom": 7, "band_gap_eV": 5.46, "magnetic_order": "none"}, "notes_on_the_results": {"notes": ["The gap with spin–orbit coupling is HSE06's, less the 0.01 eV that the coupling takes from the gap in r²SCAN on this structure."], "on_the_method": {"known_error": "In our tests on 19 halides to which it gave over 6 eV, HSE06 was 2 eV narrower than the measured gap on average."}}, "run_times": {"this_property": ["HSE06 single point with band energies (52 atoms, 8 k-points, bands at 7 k-points): 43 s on 32 vCPUs (AMD EPYC).", "r²SCAN single point, 2 runs (52 atoms): 10 s (18 k-points) and 17 s (54 k-points) on 16 vCPUs (AMD EPYC).", "r²SCAN single point with band energies, 3 runs (52 atoms, 18 k-points): from 22 s (bands at 29 k-points) to 27 s (bands at 46 k-points) on 16 vCPUs (AMD EPYC), summing to 74 s.", "r²SCAN+SOC single point with band energies (52 atoms, 18 k-points, with a search for the band edges over many further k-points): 57 s on 16 vCPUs (AMD EPYC).", "Together these used 65 vCPU-minutes.", "Of these, the runs added for a study of the band edges with spin–orbit coupling (methods run: r²SCAN, r²SCAN+SOC) used 42 vCPU-minutes.", "A calculation may also rest on runs that weren't added for it."]}}